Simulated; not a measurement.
{"formula": "Tl2HfBr6", "space_group": "R-3", "property": "relaxed structure and formation energy", "method": {"name": "r²SCAN+rVV10", "program": "our DFT code"}, "notes": ["The values with spin–orbit coupling rest on a further run, with no atom moved. All the others leave it out. In our tests on six compounds, our DFT code and VASP differed by 0.01 eV per atom on average in the coupling's effect on the formation energy.", "The hull is built from a list of measured and predicted phases of these elements, in the same method. Most of those were relaxed by a learned potential and then loosely by DFT, which in a few left the potential's cell as it was.", "In our tests the cohesive energies of 22 transition metals missed by 0.4 eV per atom on average, and a compound carries its elements' errors in proportion.", "Without spin–orbit coupling, which lowers free atoms of Tl, Pb, Bi and Po, the cohesive energy is too high.", "The formation energy is relative to hcp Tl, hcp Hf and solid Br₂.", "The gap of a halide in r²SCAN+rVV10 is typically 25 to 35% too narrow, by our tests.", "With spin–orbit coupling a gap in r²SCAN+rVV10 is usually too narrow, so it needn't be nearer the real one than the gap without."], "caution": "Some of these results are doubtful; see the notes after them.", "structure": {"cell": {"a": 7.437, "c": 17.742}, "sites": [["Tl", "6c", 0, 0, 0.2557], ["Hf", "3a", 0, 0, 0], ["Br", "18f", 0.113, 0.3266, 0.0839]], "relaxed_in": "r²SCAN+rVV10", "before_relaxation": {"source": "a calculated one, made by putting other elements into a structure from the Materials Project or the Crystallography Open Database and relaxing it with the learned potential PET-OMat", "space_group": "R-3", "cell": {"a": 8.039, "c": 20.936}, "sites": [["Tl", "6c", 0, 0, 0.3327], ["Hf", "3a", 0, 0, 0], ["Br", "18f", 0.0014, 0.2665, 0.0735]]}}, "values": {"formation_energy_eV_per_atom": -1.358, "energy_above_hull_meV_per_atom": 0, "cohesive_energy_eV_per_atom": 3.61, "band_gap_eV": 3.36, "gap_is_direct": false, "least_direct_gap_eV": 3.39, "density_g_per_cm3": 6.25, "volume_Å3_per_atom": 31.48, "magnetic_order": "none", "formation_energy_with_spin_orbit_eV_per_atom": -1.313, "band_gap_with_spin_orbit_eV": 3.24, "least_direct_gap_with_spin_orbit_eV": 3.3, "dimensions_of_bonding": 3, "is_polar": false, "nearest_neighbours_Å": {"Hf–Br": 2.6, "Tl–Br": 3.35}, "neighbours": {"Tl": "9 Br (3 at 3.35, 3 at 3.63 and 3 at 3.72 Å) [3 more Br at 4.09 Å]", "Hf": "6 Br at 2.60 Å [HfBr₆ octahedron]", "Br": "1 Hf at 2.60 Å and 3 Tl (1 at 3.35, 1 at 3.63 and 1 at 3.72 Å)"}, "lowest_mixture_of_other_formulas": [{"formula": "HfBr4", "space_group": "P2/c", "share_of_atoms": 0.556, "formation_energy_eV_per_atom": -1.57, "structure_is_by_analogy": true}, {"formula": "TlBr", "space_group": "Pm-3m", "share_of_atoms": 0.444, "formation_energy_eV_per_atom": -0.954, "structure_is_from": "the Materials Project"}], "energy_above_that_mixture_meV_per_atom": -61}, "notes_on_the_results": {"notes": ["DFT reaches this structure both by itself and after a learned potential has taken the relaxation's first steps. No distortion of lower symmetry was looked for, except any that an order of spins or orbitals brings, so the crystal may be unstable against one.", "The crystal's relaxation moved far from the starting structure.", "Through its 9 Br, Tl shares a face with 1 Hf, edges with 6 Tl and 3 Hf, and corners with 6 Tl. Through its 6 Br, Hf shares faces with 2 Tl, and edges with 6 Tl.", "The crystal's strongest bonds, judged by their lengths, formed layers before its relaxation, and now form a three-dimensional network. A bond that joins them, Tl–Br, has shortened from 5.83 to 3.72 Å.", "Another structure of this formula, one from OQMD in space group P2_1/c, lies 4 meV per atom below the crystal, which counts as a tie, and has nearly the same volume.", "No moments survive from a start with parallel spins.", "The band gap is indirect, from a point near k = (0.06, 0.17, 0.43) to Γ. At their nearest, the two edges' k-points lie 0.25 Å⁻¹ apart. The least direct gap lies at a point near k = (0, 0.17, 0.33). Here k is in the reciprocal axes of the conventional cell."], "on_the_method": {"known_error": "On compounds with a large volume per atom in our tests, it missed measured formation enthalpies by 0.06 eV per atom and volumes by 1.7% on average. Its competing phases and elements may have used any of our builds. Put on one zero, their energies agreed within 0.13 meV per atom in nine of ten, but about one magnetic run in fifty ended in another state."}}, "run_times": {"relaxation_and_ground_state": ["Our DFT code, r²SCAN+rVV10 single point, 3 runs (9 atoms, 3×3×3 k-mesh): from 4 s to 13 s (spin-polarised) on 4 vCPUs (Intel Xeon), summing to 27 s.", "Our DFT code, r²SCAN+rVV10 relaxation, 4 runs (9 atoms): from 8 s (3×3×3 k-mesh, 6 steps) to 19 s (5×5×5 k-mesh, 2 steps) on 4 vCPUs, summing to 48 s.", "Our DFT code, r²SCAN+rVV10 single point with band energies, 2 runs (9 atoms, 50 k-points): 13 s (bands at 41 k-points) and 14 s (bands at 15 k-points) on 4 vCPUs (Intel Xeon).", "Our DFT code, r²SCAN+rVV10 single point with band energies (9 atoms, 50 k-points, bands at 19 k-points): 3 s on 16 vCPUs (AMD EPYC).", "Our DFT code, r²SCAN+rVV10+SOC single point with band energies (9 atoms, 3×3×3 k-mesh, bands at 10 k-points): 10 s on 4 vCPUs (AMD EPYC 9R45).", "Our DFT code, r²SCAN+rVV10+SOC single point with band energies (9 atoms, 3×3×3 k-mesh, with a search for the band edges over many further k-points): 4 s on 16 vCPUs (Intel Xeon 6975P-C).", "Together these used 9.3 vCPU-minutes."]}}